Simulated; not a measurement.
{"material": "amorphous B₆₀N₄₀ at 2.316 g/cm³", "family": "covalent amorphous films", "design": {"base": "B", "second": "N", "second_percent": 40, "third": null, "third_percent": 0, "fourth": null, "fourth_percent": 0, "packing": 69}, "nominal_atomic_percent": {"B": 60.0, "N": 40.0}, "method": "One cell of this glass, which learned potentials quenched from the melt and DFT then relaxed. One cell's values scatter about the glass's. Springs hindered gas molecules from forming while it was hot, and where there is Si they also hinder any O from bonding to C or H. The density is an input. So fast a quench leaves far more dangling bonds than a real film has, and the composition may really crystallise or unmix. VASP then calculated the cells in r²SCAN+rVV10 at one k-point, without spin. A learned potential proposes how the ions follow a strain or a field, and directions in which it slides are pinned. That can leave one cell's modulus a fifth too high. The moduli are Voigt's averages, an upper bound. Neighbours are counted within 0.4 Å of the sum of their covalent radii but not across four-membered rings, and their means are over the atoms other than hydrogen. The mean bond length averages each kind of bond's median, and leaves out bonds to hydrogen. The formation energy is from the elements' crystals and molecules, with no correction. The electrons' responses are plain r²SCAN's. The spectrum is of independent electrons on a finer mesh, with the empty bands raised by HSE06's shift. The index is at 633 nm, from ε∞ in a finite field, with that spectrum's dispersion.", "check_against_measurements": {"summary": "Against measurements on deposited films, at their measured densities, this method's mean error, and its root-mean-square error in a change, were: Young's modulus 15% high and 31% (9 cases, and 4 with no value); index 31% high and 76% (10 cases, and 7 with no value); dielectric constant κ 4% low and 23% (13 cases, and 1 with no value). Over amorphous materials of all sorts, they were 1% high and 2% for 50 bond lengths, and 1% high and 13% for 53 coordination numbers. The index did no better than predicting no change. No formation energy or thermal conductivity was compared.", "properties": {"Young's modulus": {"bar": "missed, with an error in a change of 31%, against a bar of 22% and 143% for predicting no change", "least_change_taken_as_resolved": "37%"}, "dielectric constant κ": {"bar": "missed, with an error in a change of 23%, against a bar of 15% and 40% for predicting no change", "least_change_taken_as_resolved": "27%"}, "mean bond length": {"bar": "missed, with an error in a change of 2.7% among films, against a bar of 2% and 22% for predicting no change", "least_change_taken_as_resolved": "4%"}, "mean coordination number": {"bar": "missed, with an error in a change of 13% (15% among films), against a bar of 10% and 69% for predicting no change", "least_change_taken_as_resolved": "17%"}}, "failed": {"refractive index": "an error in a change of 76%, against a bar of 3.5% and 18% for predicting no change"}}, "atoms_in_the_cell": {"B": 60, "N": 40}, "density_g_per_cm3": 2.316, "youngs_modulus_gpa": 253.254, "mean_coordination": 3.56, "mean_bond_length_angstrom": 1.568, "formation_energy_ev_per_atom": -0.601, "pressure_gpa": -1.582, "refractive_index": 2.576, "bulk_modulus_gpa": 165.574, "shear_modulus_gpa": 101.702, "electronic_dielectric_constant": 6.212, "hse06_gap_between_levels_at_gamma_ev": 1.232, "failures": ["It gave no ions' response. The learned potential, which proposes the ions' moves, kept sliding into other minima."], "structure_from_the_learned_potential": {"cubic_cell_side_angstrom": 9.534, "positions_angstrom": {"B": [[8.411, 3.542, 6.217], [2.926, 4.294, 1.823], [6.874, 6.664, 4.018], [4.167, 4.052, 4.343], [4.175, 5.901, 8.762], [4.138, 1.835, 7.461], [3.798, 2.02, 1.543], [1.295, 8.425, 9.397], [1.028, 5.456, 7.437], [9.108, 9.009, 8.752], [6.302, 1.5, 8.584], [6.598, 9.457, 7.079], [6.12, 5.797, 9.423], [6.703, 3.693, 4.506], [1.37, 2.378, 1.909], [1.013, 0.321, 6.752], [2.354, 1.551, 4.434], [5.798, 7.177, 6.457], [6.483, 8.968, 4.759], [9.371, 9.065, 0.999], [4.735, 9.185, 1.422], [0.481, 5.946, 0.172], [7.273, 4.846, 7.491], [5.167, 1.712, 4.679], [5.353, 7.043, 8.231], [9.316, 2.074, 1.556], [5.407, 8.572, 9.135], [8.54, 1.519, 7.611], [4.555, 5.74, 4.475], [1.662, 4.436, 5.082], [3.765, 1.1, 5.414], [7.493, 5.108, 3.549], [2.504, 3.28, 4.113], [3.688, 7.813, 9.08], [8.596, 2.644, 0.235], [5.206, 3.843, 8.208], [2.276, 0.114, 2.179], [1.129, 8.877, 4.317], [0.726, 6.615, 4.571], [5.493, 3.876, 1.594], [0.039, 7.262, 8.634], [7.404, 7.204, 1.347], [7.31, 1.516, 5.388], [2.636, 9.5, 7.479], [6.318, 8.541, 1.135], [9.442, 3.57, 8.614], [0.605, 4.807, 2.777], [6.751, 5.936, 2.178], [0.662, 7.387, 6.037], [2.529, 5.816, 1.207], [7.482, 8.606, 2.473], [2.305, 1.442, 6.38], [3.716, 7.731, 3.052], [6.222, 1.51, 1.785], [2.88, 3.985, 7.282], [7.113, 5.33, 5.165], [8.311, 0.843, 0.708], [0.606, 7.486, 2.171], [6.93, 7.462, 9.227], [8.056, 3.285, 1.999]], "N": [[8.686, 7.961, 1.755], [5.318, 3.161, 4.506], [2.953, 2.569, 7.199], [8.554, 4.461, 2.674], [6.589, 2.923, 1.899], [3.985, 4.597, 8.065], [5.304, 2.421, 8.073], [3.575, 8.769, 2.195], [3.893, 6.794, 3.901], [0.082, 0.532, 7.869], [0.609, 4.817, 8.748], [1.853, 4.697, 6.517], [3.796, 0.48, 6.757], [0.841, 7.656, 3.6], [1.809, 0.4, 3.659], [0.865, 5.253, 4.203], [5.879, 6.207, 5.23], [7.17, 0.353, 1.644], [7.732, 2.863, 5.135], [2.568, 8.69, 8.62], [6.33, 0.874, 4.504], [2.474, 1.504, 1.573], [0.625, 6.798, 7.324], [0.984, 6.04, 1.599], [6.451, 4.619, 8.502], [4.095, 3.445, 1.57], [7.054, 8.113, 3.804], [9.028, 2.935, 7.334], [5.948, 0.128, 8.323], [5.864, 5.26, 1.288], [7.676, 1.701, 9.09], [1.718, 3.702, 2.491], [3.285, 6.527, 0.197], [7.958, 4.975, 6.354], [1.265, 8.718, 1.337], [4.904, 1.117, 1.45], [8.176, 7.896, 8.514], [7.547, 0.936, 6.642], [6.193, 8.473, 6.103], [0.819, 8.804, 5.746]]}}, "structure_relaxed_by_dft": {"cubic_cell_side_angstrom": 9.534, "positions_angstrom": {"B": [[8.429, 3.537, 6.252], [2.869, 4.275, 1.785], [6.851, 6.642, 4.023], [4.168, 3.969, 4.307], [4.115, 5.944, 8.748], [4.119, 1.877, 7.422], [3.8, 2.015, 1.481], [1.31, 8.452, 9.406], [0.994, 5.461, 7.441], [9.113, 8.997, 8.789], [6.262, 1.51, 8.609], [6.631, 9.425, 7.133], [6.116, 5.824, 9.428], [6.697, 3.591, 4.528], [1.374, 2.302, 1.899], [0.957, 0.385, 6.721], [2.313, 1.617, 4.384], [5.792, 7.143, 6.508], [6.481, 8.914, 4.822], [9.413, 9.257, 1.152], [4.718, 9.13, 1.291], [0.491, 5.975, 0.174], [7.285, 4.83, 7.534], [5.17, 1.623, 4.642], [5.333, 7.016, 8.237], [9.473, 1.622, 1.444], [5.375, 8.572, 9.158], [8.532, 1.544, 7.701], [4.571, 5.674, 4.461], [1.622, 4.428, 5.06], [3.714, 1.02, 5.362], [7.514, 5.097, 3.578], [2.471, 3.273, 4.093], [3.726, 7.884, 9.153], [8.671, 2.668, 0.404], [5.169, 3.872, 8.206], [2.344, 0.087, 2.158], [1.268, 8.859, 4.346], [0.788, 6.613, 4.578], [5.437, 3.918, 1.58], [0.051, 7.287, 8.643], [7.461, 7.258, 1.381], [7.337, 1.487, 5.445], [2.697, 9.429, 7.468], [6.341, 8.542, 1.134], [9.437, 3.578, 8.707], [0.561, 4.813, 2.74], [6.809, 5.931, 2.146], [0.739, 7.387, 6.062], [2.496, 5.834, 1.216], [7.441, 8.615, 2.502], [2.232, 1.579, 6.276], [3.761, 7.702, 3.055], [6.189, 1.523, 1.703], [2.868, 4.032, 7.233], [7.133, 5.337, 5.188], [8.22, 0.803, 0.613], [0.613, 7.526, 2.192], [6.901, 7.463, 9.246], [7.937, 3.435, 1.761]], "N": [[8.707, 8.048, 1.833], [5.316, 3.082, 4.517], [2.988, 2.617, 7.041], [8.506, 4.455, 2.626], [6.519, 2.952, 1.859], [3.94, 4.628, 8.057], [5.265, 2.441, 8.065], [3.624, 8.753, 2.219], [3.891, 6.697, 3.857], [0.112, 0.518, 7.87], [0.614, 4.84, 8.764], [1.815, 4.712, 6.503], [3.752, 0.501, 6.727], [0.9, 7.677, 3.622], [1.922, 0.398, 3.673], [0.812, 5.249, 4.178], [5.88, 6.162, 5.26], [7.136, 0.353, 1.616], [7.754, 2.829, 5.162], [2.549, 8.699, 8.612], [6.34, 0.822, 4.582], [2.501, 1.475, 1.546], [0.622, 6.811, 7.332], [0.96, 6.069, 1.616], [6.417, 4.624, 8.509], [4.057, 3.458, 1.552], [7.009, 8.081, 3.828], [9.009, 2.969, 7.406], [5.909, 0.142, 8.329], [5.858, 5.302, 1.302], [7.685, 1.703, 9.068], [1.653, 3.673, 2.427], [3.291, 6.552, 0.251], [7.94, 4.956, 6.364], [1.312, 8.723, 1.337], [4.895, 1.11, 1.343], [8.166, 7.888, 8.532], [7.572, 0.916, 6.697], [6.231, 8.425, 6.157], [0.938, 8.807, 5.787]]}}, "run_times": ["melt and quenches on learned NEPs in LAMMPS, and an anneal on PET-MAD-S 1.6, 6 runs (100 atoms): 5,758 to 7,219 s each on 4 vCPUs (AMD EPYC).", "r²SCAN+rVV10 relaxation in VASP, 4 runs (100 atoms): 497 to 1,055 s each on 16 vCPUs (AMD EPYC).", "r²SCAN response to a field in VASP, 2 runs (100 atoms): 441 to 1,264 s each on 16 vCPUs (AMD EPYC, Intel Xeon).", "r²SCAN+rVV10 force constants in VASP, with no result: 351 s on 16 vCPUs (AMD EPYC).", "r²SCAN+rVV10 elastic constants in VASP, 4 runs (100 atoms): 628 to 2,399 s each on 16 vCPUs (AMD EPYC, Intel Xeon).", "HSE06 levels in VASP, 2 runs (100 atoms): 71 to 91 s each on 16 vCPUs (AMD EPYC).", "r²SCAN optical spectrum in VASP, 2 runs (100 atoms): 119 to 304 s each on 16 vCPUs (AMD EPYC).", "r²SCAN response to a field in VASP (again, by damped steps, as the Born charges had missed their sum rule) (100 atoms): 1,446 s on 16 vCPUs (Intel Xeon).", "r²SCAN+rVV10 force constants in VASP (100 atoms): 342 s on 16 vCPUs (Intel Xeon)."]}